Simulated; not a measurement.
{"formula": "TiSiO4", "space_group": "F-43m", "property": "point defect", "of": {"defect": "F on O's site"}, "method": {"name": "r²SCAN supercell at one k-point, searched from several starting structures in PBEsol, corrected for its size, and set against HSE06's band edges", "program": "VASP 6.6.1, with our DFT code for the band edges and the permittivity, and pydefect 0.10.1 for the correction"}, "notes": ["Only the nearest neighbours are listed, so longer bonds may be left out.", "The remaining notes are on the crystal's structure and ground state.", "In a wide-gap oxide of Ti, V, Nb, Ta, Mo or W, the gap in r²SCAN is typically 0 to 15% below the measured edge of absorption, by our tests."], "caution": "Some of these results are doubtful; see the notes after them.", "values": {"stable_charges": null, "transition_levels": null, "formation_energy_with_fermi_level_at_valence_band_top_eV": null, "formation_energy_with_fermi_level_in_mid_gap_eV": null}, "structure": {"cell": {"a": 7.89}, "sites": [["Ti", "4a", 0, 0, 0], ["Si", "4c", 0.25, 0.25, 0.25], ["O", "16e", 0.1316, 0.1316, 0.1316]], "relaxed_in": "r²SCAN", "starting_structure": "a calculated one from the Alexandria database"}, "ground_state": {"method": "r²SCAN", "program": "our DFT code", "energy_above_hull_meV_per_atom": 85, "magnetic_order": "none"}, "notes_on_the_results": {"notes": ["Charges from +1 to −3 were calculated, in a supercell of 48 atoms whose images lie 11.2 Å apart. There, at one mean-value k-point, away from Γ, VASP relaxed 19 defect structures with PBEsol, and then, with r²SCAN, the best at each charge that the defect held. A relaxation stops, often at its first step in the second functional, once it is predicted to gain under 4 meV more in the first or 8 meV in the second, and that gain is counted. One that runs out of steps may have up to 50 meV left. The size correction (after Kumagai and Oba) uses a static permittivity of 4.7.", "The band edges are HSE06's, by our DFT code, 5.9 eV apart. Aligned by the mean electrostatic potential, HSE06's valence-band top lies 0.76 eV below r²SCAN's, and its conduction-band bottom 0.55 eV above r²SCAN's, whose gap is 4.55 eV with the supercell's settings. Unless it is said below, a deep level stays put while those edges move, so its depth changes by that edge's shift.", "The defect's levels aren't settled, since at a charge of −3 the whole cell rearranged. Started from the same rearrangement, the perfect supercell gains nothing that matters in PBEsol, so the rearrangement is the defect's own, and reaches too far for this cell.", "The study goes on without counting those runs of the defect, so none of the numbers below is settled. That leaves no calculated state at a charge of −3, though one there may be stable. It may lie far lower, so any formation energy below may be far too high, and any charge beyond those that were calculated is a guess. As the Fermi level rises through the gap, the defect's charge goes from +1 to 0. (+1/0) lies 4.13 eV above the valence-band top and 1.72 eV below the conduction-band bottom. A missing state could only deepen the donor level.", "At a charge of +1, it has 1 Si at 1.72 Å and 1 Ti at 1.99 Å, where O had 1 Si at 1.62 Å and 1 Ti at 1.80 Å, and lies 0.5 Å off the site. At a charge of 0, with one unpaired electron and 93% of the atoms' spin on one Ti, it has 1 Si at 1.65 Å and 1 Ti at 2.17 Å, where O had 1 Si at 1.62 Å and 1 Ti at 1.80 Å, and lies 0.5 Å off the site.", "Formation energy, not settled: 0.43 eV with the Fermi level in mid-gap (−2.50 eV at the valence-band top and 1.63 eV at the conduction-band bottom), under the conditions of growth that favour the defect most, with chemical potentials, counted from the elements at 0 K, of −4.05 eV for F and −3.71 eV for O, in equilibrium with solid TiO₂ from the Materials Project and solid Ti₃O₅F (structure by analogy). Where the energy is below zero, the defect would form until it had moved the Fermi level. These energies put the crystal 85 meV per atom above its competing phases of other formulas, so it is taken as level with them, which narrows the chemical potentials' range or fixes them.", "At a charge of 0 the defect can capture a hole from the valence-band top, which frees 4.13 eV. Its luminescence isn't settled, since its levels aren't, so these numbers are only for information. The atoms then move, by 3.2 amu^½ Å in mass-weighted distance, and give 1.36 eV to phonons, so the emission peaks at 2.78 eV. Of that relaxation, 0.40 eV is the correction for the cell's size, mostly for the ions' polarisation beyond it. The motion and its forces are only those within the cell. By the forces that set off that motion, the phonons' mean energy is 94 meV, and so the Huang–Rhys factor is 14. That makes the band 0.84 eV wide at half its height in the cold, and 0.86 eV at 300 K. The two states' parabolas cross 1.4 eV up, which is the classical barrier to capture without light. Any error in HSE06's gap passes into these energies.", "At a charge of −3 at least one starting structure didn't settle, or rearranged the whole cell, and is left out."], "on_the_method": {"known_error": "Twenty donors' levels were 0.15 eV from measured ones on average, but the seven deeper than 0.1 eV were 0.4 off and the worst 1.4; formation energies were 0.5 eV off for Schottky and Frenkel pairs, nearly all in halides, and a like calculation of neutral oxygen vacancies was 0.8 eV off."}}, "run_times": {"this_property": ["Our DFT code, r²SCAN single point (6 atoms, 4×4×4 k-mesh): 4 s on 4 vCPUs (AMD EPYC).", "Our DFT code, HSE06 single point (6 atoms, 4×4×4 k-mesh): 13 s on 16 vCPUs (AMD EPYC).", "Our DFT code, r²SCAN single point with band energies (6 atoms, 6×6×6 k-mesh, bands at 4 k-points): 5 s on 4 vCPUs (AMD EPYC).", "Our DFT code, r²SCAN DFPT Γ-point phonons, permittivity and Born charges with their ground state (6 atoms, 4×4×4 k-mesh, further k-points of its own for the field's response): 20 s on 4 vCPUs (AMD EPYC).", "pydefect, finite-size charge corrections, 20 runs: 2 to 3 s each on 4 vCPUs (AMD EPYC), summing to 43 s.", "Its runs, timed or not, include those on the perfect crystal, and any on an element, but not those behind its hull of competing phases."]}}